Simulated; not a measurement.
{"formula": "Ni2CuZn5", "space_group": "I4/mmm", "property": "Bader charges", "method": {"name": "r²SCAN, with Bader's analysis of the density", "program": "our DFT code", "known_error": "In our tests on over 100 crystals, our DFT code's and VASP's mean charges of an element differed by 0.01 e in the median, and by about 0.3 e at most, in perchlorates, where our DFT code's match a calculation with all the electrons."}, "notes": ["Sites are numbered by element in the order of the structure's list, and are given only where an element's atoms differ by 0.05 e or more.", "A Bader charge is not an oxidation state: in a salt it's usually smaller, and in an alloy it also counts how the atoms share the space.", "Our own script averages the atoms' charges, and gives any maximum of the density on a bond between two like atoms of a non-metal or metalloid to those atoms.", "Electrons between the atoms, as in an electride, count as an atom's unless the density has a maximum there."], "values": {"mean_charges_e": {"Ni": -0.26, "Cu": -0.14, "Zn": 0.13}, "charges_of_unlike_sites_e": {"Zn1": 0.09, "Zn2": 0.14}, "mean_basin_volumes_Å3": {"Ni": 12.7, "Cu": 12.3, "Zn": 12.1}}, "structure": {"cell": {"a": 5.292, "c": 7.02}, "sites": [["Ni", "4c", 0, 0.5, 0], ["Cu", "2a", 0, 0, 0], ["Zn", "2b", 0, 0, 0.5], ["Zn", "8f", 0.25, 0.25, 0.25]], "relaxed_in": "r²SCAN", "starting_structure": "a calculated one from the Alexandria database"}, "ground_state": {"method": "r²SCAN", "program": "our DFT code", "energy_above_hull_meV_per_atom": 35, "magnetic_order": "none"}, "run_times": {"this_property": ["Our DFT code, r²SCAN single point with Bader charges (8 atoms, 10×10×10 k-mesh): 22 s on 4 vCPUs (AMD EPYC)."]}}